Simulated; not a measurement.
{"formula": "NbRu", "space_group": "P4/mmm", "property": "surface energy and work function", "of": {"face": "(0 0 1)", "termination": "half a plane of Ru, with Nb at 1.52 Å beneath it as cut"}, "method": {"name": "r²SCAN on a slab", "program": "dft", "known_error": "In our r²SCAN tests on four faces of Fe and Ni, work functions were 0.25 to 1.0 eV too low, and Fe's mean surface energy matched measurement; other magnets' are untested."}, "notes": ["The slab was started in the crystal's magnetic order, and no other was tried at the face.", "The surface stress is rough: in our test on one face of a metal, it went from 0.8 to 1.9 N/m with the mesh and the thickness.", "The moments are sizes, for each element's outermost atoms, however deep those lie. Each is within a sphere whose radius is about 0.4 of its atom's shortest bond, so a change in that bond at the face changes the value by that alone.", "The cut leaves half of one plane on each side, and a face that ends in a whole plane can have very different values.", "The slab is bare and stoichiometric. A learned potential (PET-OMat) chose its cut and starting positions, from which r²SCAN relaxed it, with its middle held. A reconstruction may have been missed, and no other thickness was tried."], "caution": "The crystal's structure or ground state is in some doubt; see the notes after the results.", "values": {"surface_energy_J_per_m2": 2.42, "work_function_eV": 3.95, "tensile_surface_stress_averaged_over_directions_N_per_m": 4.1, "outer_atoms_move_out_from_slab_middle_A": {"Ru": -0.32}, "moment_within_spheres_of_topmost_atoms_μB": {"Ru": 0.05}, "their_moment_within_spheres_in_the_crystal_μB": {"Ru": 0.37}}, "structure": {"cell": {"a": 3.22, "c": 3.05}, "sites": [["Nb", "1a", 0, 0, 0], ["Ru", "1d", 0.5, 0.5, 0.5]], "relaxed_in": "r²SCAN", "starting_structure": "a calculated one from the Materials Project", "slab": {"atoms": 16, "thickness_A": 12.2, "surface_cell": {"a": 4.55, "b": 4.55, "gamma": 90.0}}}, "ground_state": {"method": "r²SCAN", "program": "dft", "energy_above_hull_meV_per_atom": 94, "magnetic_order": "ferromagnetic"}, "notes_on_the_results": {"notes": ["The cut breaks 38.6 Nb–Ru (2.74 Å), 28.9 Ru–Ru (3.05 to 3.22 Å) and 9.6 Nb–Nb (3.05 Å) bonds per nm², for the two new faces together.", "Another cut of this face gives 2.52 J/m², as the mean of its two sides.", "The remaining notes are on the crystal's structure and ground state.", "The crystal's relaxation began in space group Pm-3m with 2 atoms in the primitive cell, and didn't keep that symmetry.", "The crystal lies 94 meV per atom above another structure of this formula, one built by analogy with a form of Nb₅VRu₆, in space group Immm.", "DFT often gives a metal weak moments that the real one lacks, so this one's may not be real.", "The ground state leaves out spin–orbit coupling, which is strong on Ru, and can change or remove the moments, and with them the order and any gap."]}, "run_times": {"this_property": ["The learned potential PET-OMat, first guess at the structure, which DFT may not use (8 atoms): 8 s on 4 vCPUs (AMD EPYC).", "The learned potential PET-OMat, screening and relaxations of candidate slabs, 3 runs (at most 96 atoms): from 27 s (1 face) to 2.0 min (12 faces) on 16 vCPUs (AMD EPYC), summing to 3.3 min.", "r²SCAN relaxation in a fixed cell, 7 runs (spin-polarised, cell with vacuum): from 14 s (8 atoms, 144 k-points, 4 steps) to 2.9 min (32 atoms, 36 k-points, 5 steps) on 16 vCPUs (AMD EPYC), summing to 10 min.", "r²SCAN single point, 8 runs: from 11 s (8 atoms, 1,734 k-points, spin-polarised) to 1.9 min (32 atoms, 85 k-points, spin-polarised, cell with vacuum) on 16 vCPUs (AMD EPYC), summing to 4.6 min.", "r²SCAN single point, 2 runs (8 atoms): 32 s (289 k-points, spin-polarised, cell with vacuum) and 70 s (1,740 k-points) on 4 vCPUs (AMD EPYC).", "Together these used 4.9 vCPU-hours.", "These runs were for 5 cuts of its faces together."]}}